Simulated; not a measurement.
{"title": "Co-reactant's ligand exchange, on amorphous Ta₂O₅ with 4.7 OH per nm²: first ZrCp(NMe₂)₃ binds at O–H and loses NMe₂ as HNMe₂; and in this step H₂O replaces the grafted group's NMe₂ with OH, releasing HNMe₂", "sort": "co-reactant's ligand exchange", "process": "Steps of this sort occur in a co-reactant's half-cycle of atomic layer deposition. These molecules and this surface are one of many combinations that were calculated for comparison, and need not be a working process.", "equation": "O–Zr(C₅H₅)(NMe₂)₂* + H₂O → O–Zr(C₅H₅)(NMe₂)(OH)* + HNMe₂", "notation": "A star marks what is bound to the surface. The atoms before a grafted atom count the surface's hydrogens that its ligands have taken, and it may be bonded to more. Cp is cyclopentadienyl and NMe₂ is dimethylamido.", "surface": "amorphous Ta₂O₅ with 4.7 OH per nm², carrying the product of O–H* + ZrCp(NMe₂)₃ → O–Zr(C₅H₅)(NMe₂)₂* + HNMe₂. Its Zr atom is bonded to one O of the face's own. Beyond those equations, a proton has moved between the face's own groups, making an OH₂ bonded to one Ta", "molecules": ["ZrCp(NMe₂)₃, (cyclopentadienyl)tris(dimethylamido)zirconium", "H₂O, water", "HNMe₂, dimethylamine"], "series": [{"series": "on several surfaces: first ZrCp(NMe₂)₃ binds at X–H and loses NMe₂ as HNMe₂; and in this step H₂O replaces the grafted group's NMe₂ with OH, releasing HNMe₂", "what_changes": "the surface", "here": "amorphous Ta₂O₅ with 4.7 OH per nm²"}, {"series": "on amorphous Ta₂O₅ with 4.7 OH per nm²: first M(C₅H₅)(NMe₂)₃ binds at O–H and loses NMe₂ as HNMe₂; and in this step H₂O replaces the grafted group's NMe₂ with OH, releasing HNMe₂", "what_changes": "the central atom M", "here": "Zr"}, {"series": "on amorphous Ta₂O₅ with 4.7 OH per nm²: first a precursor of Zr binds at O–H and loses NMe₂ as HNMe₂; and in this step H₂O replaces the grafted group's NMe₂ with OH, releasing HNMe₂", "what_changes": "the rest of the precursor", "here": "ZrCp(NMe₂)₃"}], "method": {"slab": "The slab was cut from a glass that the learned potential PET-MAD-S 1.6 quenched from the melt, and that r²SCAN+rVV10 relaxed to zero stress. Its lower part is held, and carries three split water molecules. That potential placed the water, and annealed the slab, and r²SCAN+rVV10 then chose among several forms. This is one patch of 1.3 nm² of one glass, whose sites differ from each other and from other patches'. For this record DFT relaxed all but the 49 held atoms of the slab's 130 (Ta₂₄ZrC₉H₂₈N₂O₆₆), in a periodic cell of 11.13 by 11.42 Å at 92° (1.27 nm²) that is 30 Å high.", "dft": "Plane-wave PAW DFT in our DFT code, with a cutoff of 540 eV (around which the plane waves fade out), the Γ point alone, Gaussian smearing of 0.01 eV and a dipole correction. Each gas is one molecule in a box, at the same cutoff. Structures were converged on r²SCAN+rVV10's own forces, to 0.03 eV/Å unless a doubt says otherwise, by our optimiser, in which a learned potential only chooses the next point. Each energy is then a single point with a search for lower electronic states, magnetic ones included. The values in HSE06-D3(BJ), rev-vdW-DF2, RPBE and ωB97M-V are such single points on r²SCAN+rVV10's structures, and not those methods' own minima or saddles. RPBE has no dispersion term, so can put a state that dispersion binds, as it does a large adsorbed molecule, far too high.", "search": "Paths were searched with the potential PET-MAD (PET-MAD-S 1.6, learned from r²SCAN without spin), with D3(BJ) added. From 5 choices of reacting atoms it relaxed 224 poses with the bonds half made, tried to climb from 32 of them to saddles, and drove the bonds from 20 other starts, and found 37 paths, repeats included. The choices were of these sorts: at the grafted Zr, with the molecule's hydrogen going straight to the NMe₂; at the grafted Zr, with the molecule's proton passed on by an OH bonded to one Ta; at the grafted Zr, with the molecule's proton passed on by an OH bonded to two Ta. A second learned potential made 181 further searches for saddles and relaxed 200 poses of the adsorbed gas. The path that is given began as the second potential's proposal. 7 of the lowest paths were then tried in DFT. The record gives one that runs downhill from the gas if there is one, and otherwise the lowest, preferring those without side reactions. Each saddle has a negative curvature in DFT, and was followed down on both sides. A lower path, or another reaction altogether, may exist. Any barrier between the gas and the path's start wasn't searched for in DFT.", "zero_point_terms": "They are harmonic, from the vibrations of 16 atoms at and around the reacting bonds, with all the others held. Each is for r²SCAN+rVV10's own states, and needn't suit a method whose value is between others.", "warnings": "The optimiser's points go through the program's interface for dynamics, which can warn of a trajectory's energy whenever the search jumps to an unrelated structure. A real change of electronic state at a given structure shows against its single point, and is then listed as a doubt."}, "known_errors": ["This sort of step missed our check against measurements. Against 4 measured apparent activation energies, of silanes with silica's OH and of water with Al–CH₃, with zero-point terms added, r²SCAN+rVV10 was off by 0.27 eV on average (31% of their mean size), and too low in 2. On the same structures the error was 0.26 eV (30%) in HSE06-D3(BJ), 0.28 eV (33%) in rev-vdW-DF2, 0.48 eV (56%) in RPBE. Of 5 differences over 0.3 eV between those cases, r²SCAN+rVV10 had the right sign in 3, and was off by 0.45 eV (55%) on average. One reference was measured in supercritical CO₂, and one is our slope through two measured rates. No barrier of a metal precursor, or on a nitride, was checked. As a rough test of energies, one molecule's ligand exchanges in r²SCAN+rVV10 released this share of a whole cycle's measured heat, which includes the film's condensation: 72% for Al₂O₃.", "In 97 random steps of this kind, searched with one potential, a second search with twice the tries found a path more than 0.1 eV lower, or one with no barrier, in 16, where barriers averaged 0.9 eV. Three slower ones hadn't ended, and neither search can find a mechanism that wasn't among its routes.", "On our structures, mostly of non-metals, VASP's single points repeated 133 of r²SCAN+rVV10's barriers to 0.008 eV on average (1% of their mean size), and 159 reaction energies to 0.012 eV (1%). A finer k-mesh moved such values by under 0.01 eV on average (under 1%), and by 0.17 eV at most.", "Energies are electronic ones, extrapolated to no smearing, with no zero-point, thermal or entropy terms and no spin–orbit coupling. They hold for this slab and coverage, and the slab's size wasn't varied for this case."], "doubts": ["Some of these results are doubtful; see the notes after them."], "reacting_bonds": {"site_and_mechanism": "at the grafted Zr, with the molecule's hydrogen going straight to the NMe₂", "bonds_to_form": ["H132–N123", "Zr102–O131"], "bonds_to_break": ["O131–H132"], "bonds_free_to_break_or_stay": ["Zr102–N123"]}, "outcome": "Two saddles were found on the path. The path's largest rise is from the path's end to the products apart.", "values": [{"quantity": "barrier", "definition": "The energy of saddle 2 less that of intermediate 1. It's the path's largest rise from a minimum to a later saddle.", "eV": {"r²SCAN+rVV10": 0.57, "HSE06-D3(BJ)": 0.63, "rev-vdW-DF2": 0.65, "RPBE": 1.09, "ωB97M-V": 0.62}, "agreement": "The slab's 4 methods with dispersion span 0.08 eV, or 14% of r²SCAN+rVV10's value.", "zero_point_term_to_add_eV": {"r²SCAN+rVV10": 0.02}}, {"quantity": "saddle's energy from the gas", "definition": "The energy of saddle 2 less that of the reactants apart. It's negative where the saddle lies below the gas's level.", "eV": {"r²SCAN+rVV10": -0.65, "HSE06-D3(BJ)": -0.53, "rev-vdW-DF2": -0.39, "RPBE": 0.89, "ωB97M-V": -0.67}, "agreement": "The slab's 4 methods with dispersion agree on the sign, and span 0.28 eV, or 43% of r²SCAN+rVV10's value. RPBE, without dispersion, has the opposite sign to r²SCAN+rVV10.", "zero_point_term_to_add_eV": {"r²SCAN+rVV10": 0.19}}, {"quantity": "reverse barrier, with further reactions", "definition": "The energy of saddle 2 less that of the path's end. It's the largest such rise on the way back from the path's end. It isn't that of the equation as written, since other bonds have changed too (in the path's end, H95–N114 formed).", "eV": {"r²SCAN+rVV10": 1.71, "HSE06-D3(BJ)": 1.82, "rev-vdW-DF2": 1.68, "RPBE": 1.37, "ωB97M-V": 1.8}, "agreement": "The slab's 4 methods with dispersion span 0.14 eV, or 8% of r²SCAN+rVV10's value.", "zero_point_term_to_add_eV": {"r²SCAN+rVV10": -0.03}}, {"quantity": "largest rise, with further reactions", "definition": "Each method's own largest rise from one state to a later one, between the reactants and the products, among the states that it calculated. In r²SCAN+rVV10 it's from the path's end to the products apart. It isn't that of the equation as written, since other bonds have changed too (in the surface after the step, H95–N114 formed; in the path's end, H95–N114 formed).", "eV": {"r²SCAN+rVV10": 0.7, "HSE06-D3(BJ)": 0.73, "rev-vdW-DF2": 0.65, "RPBE": 1.09, "ωB97M-V": 0.68}, "agreement": "The slab's 4 methods with dispersion span 0.08 eV, or 11% of r²SCAN+rVV10's value.", "zero_point_term_to_add_eV": {"r²SCAN+rVV10": -0.08}}, {"quantity": "adsorption energy", "definition": "The energy of the path's start less that of the reactants apart. It's negative where the gas binds, before it reacts. Only places near the reacting sites were searched.", "eV": {"r²SCAN+rVV10": -1.04, "HSE06-D3(BJ)": -0.98, "rev-vdW-DF2": -0.86, "RPBE": 0.0, "ωB97M-V": -1.03}, "agreement": "The slab's 4 methods with dispersion agree on the sign, and span 0.18 eV, or 17% of r²SCAN+rVV10's value.", "zero_point_term_to_add_eV": {"r²SCAN+rVV10": 0.12}}, {"quantity": "reaction energy, with further reactions", "definition": "The energy of the products apart less that of the reactants apart. It's negative where the step releases energy. The surface after was relaxed from this path's end, and may not be in its lowest form. It isn't that of the equation as written, since other bonds have changed too (in the surface after the step, H95–N114 formed).", "eV": {"r²SCAN+rVV10": -1.66, "HSE06-D3(BJ)": -1.62, "rev-vdW-DF2": -1.45, "RPBE": -0.8, "ωB97M-V": -1.79}, "agreement": "The slab's 4 methods with dispersion agree on the sign, and span 0.34 eV, or 20% of r²SCAN+rVV10's value. RPBE, without dispersion, has the same sign as r²SCAN+rVV10.", "zero_point_term_to_add_eV": {"r²SCAN+rVV10": 0.15}}, {"quantity": "reaction energy to the lowest product found", "definition": "The same equation's energy, to the lowest product of a separate search over sites and conformers, which a learned potential proposed and DFT relaxed. No path to that product was calculated. This case's series take this value. Its route or site, before it relaxed: at the grafted Zr, with the molecule's proton passed on by an OH bonded to one Ta. In it O94 is bonded to H132 and Ta77; O131 is bonded to H133 and Zr102; H132 is bonded to O94.", "eV": {"r²SCAN+rVV10": -0.53, "HSE06-D3(BJ)": -0.51, "rev-vdW-DF2": -0.49, "RPBE": -0.81, "ωB97M-V": -0.58}, "agreement": "The slab's 4 methods with dispersion agree on the sign, and span 0.09 eV, or 17% of r²SCAN+rVV10's value. RPBE, without dispersion, has the same sign as r²SCAN+rVV10."}, {"quantity": "reaction energy before anything leaves, with further reactions", "definition": "The energy of the path's end less that of the reactants apart. It isn't that of the equation as written, since other bonds have changed too (in the path's end, H95–N114 formed).", "eV": {"r²SCAN+rVV10": -2.36, "HSE06-D3(BJ)": -2.34, "rev-vdW-DF2": -2.07, "RPBE": -0.48, "ωB97M-V": -2.47}, "agreement": "The slab's 4 methods with dispersion agree on the sign, and span 0.40 eV, or 17% of r²SCAN+rVV10's value. RPBE, without dispersion, has the same sign as r²SCAN+rVV10.", "zero_point_term_to_add_eV": {"r²SCAN+rVV10": 0.22}}, {"quantity": "desorption energy of what leaves, with further reactions", "definition": "The energy of the products apart less that of the path's end. It includes the surface's relaxation afterwards, and no barrier to it was searched for. It isn't that of the equation as written, since other bonds have changed too (in the surface after the step, H95–N114 formed; in the path's end, H95–N114 formed).", "eV": {"r²SCAN+rVV10": 0.7, "HSE06-D3(BJ)": 0.73, "rev-vdW-DF2": 0.62, "RPBE": -0.33, "ωB97M-V": 0.68}, "agreement": "The slab's 4 methods with dispersion agree on the sign, and span 0.11 eV, or 16% of r²SCAN+rVV10's value. RPBE, without dispersion, has the opposite sign to r²SCAN+rVV10.", "zero_point_term_to_add_eV": {"r²SCAN+rVV10": -0.08}}], "notes": ["Where two minima follow each other on the path, the saddle between them wasn't located. They can differ in conformation or in bonding.", "No rate is given, since the barrier or the vibrations that were calculated don't support one."], "states": {"about": "All of these are r²SCAN+rVV10's, unless a key names another method. An atom's number is its place in the cell, and a bonded neighbour is any atom within about 1.3 times the sum of the covalent radii, which at a saddle can be a mere contact. Energies count from the surface before the step, with any arriving gas far away. An imaginary wavenumber is from DFT's curvature along a direction that the optimiser's model gave, so its size is a lower limit. Stiff vibrations are the harmonic ones above 1300 cm⁻¹, of the atoms around the reacting bonds alone. A slab's gap and edges are those of the whole thin slab at its k-points, surface states and underside included, so they aren't the material's own. Where a molecule has no bound empty level, its LUMO is a state of its box. The dipole is the whole cell's, and is positive where its positive end is on top.", "in_order": [{"state": "the surface before the step", "is": "a minimum", "lengths_Å": {"Zr102–N123": 2.03}, "bonded_neighbours_Å": {"Zr102": "O100 1.97, N123 2.03, N114 2.13, C104 2.52, C103 2.53, C105 2.54, C106 2.55, C107 2.55, C124 2.81", "N123": "C122 1.44, C124 1.46, Zr102 2.03"}, "bader_charges_e": {"Zr102": 2.36, "N123": -1.24}, "gap_eV": {"r²SCAN+rVV10": 2.52, "HSE06-D3(BJ)": 3.43}, "band_edges_from_the_vacuum_eV": {"r²SCAN+rVV10": {"highest_filled": -4.99, "lowest_empty": -2.47}, "HSE06-D3(BJ)": {"highest_filled": -5.57, "lowest_empty": -2.14}}, "dipole_e_Å": 0.63}, {"state": "the arriving gas", "is": "a molecule of H₂O", "lengths_Å": {"O131–H132": 0.96}, "stiff_vibrations_per_cm": [1642, 3811, 3913], "bonded_neighbours_Å": {"O131": "H132 0.96, H133 0.96", "H132": "O131 0.96"}, "bader_charges_e": {"O131": -1.13, "H132": 0.57}, "homo_lumo_gap_eV": {"r²SCAN+rVV10": 7.22, "HSE06-D3(BJ)": 7.97}}, {"state": "the path's start", "is": "a minimum", "energy_eV": -1.04, "lengths_Å": {"H132–N123": 1.67, "Zr102–O131": 4.19, "O131–H132": 1.03, "Zr102–N123": 2.13}, "bonded_neighbours_Å": {"Zr102": "O100 1.92, N114 2.09, N123 2.13, C104 2.53, C103 2.54, C105 2.54, C107 2.56, C106 2.57", "N123": "C122 1.46, C124 1.47, Zr102 2.13", "O131": "H133 0.97, H132 1.03, Ta60 2.26", "H132": "O131 1.03"}, "bader_charges_e": {"Zr102": 2.38, "N123": -1.24, "O131": -1.22, "H132": 0.62, "sum over the atoms from the gas": 0.0}, "gap_eV": {"r²SCAN+rVV10": 2.92, "HSE06-D3(BJ)": 3.82}, "dipole_e_Å": 0.75, "other_bonds_since_the_reactants": "Ta60–O131 formed"}, {"state": "saddle 1", "is": "a saddle", "energy_eV": -1.02, "lengths_Å": {"H132–N123": 1.37, "Zr102–O131": 4.1, "O131–H132": 1.15, "Zr102–N123": 2.19}, "angles_deg": {"O131–H132–N123": 167, "Zr102–N123–H132": 116, "H132–O131–Zr102": 20, "N123–Zr102–O131": 32}, "imaginary_wavenumber_per_cm": 412, "bonded_neighbours_Å": {"Zr102": "O100 1.91, N114 2.08, N123 2.19, C104 2.52, C103 2.53, C105 2.55, C107 2.57, C106 2.58", "N123": "C122 1.46, C124 1.47, Zr102 2.19", "O131": "H133 0.96, H132 1.15, Ta60 2.18", "H132": "O131 1.15"}, "bader_charges_e": {"Zr102": 2.37, "N123": -1.23, "O131": -1.22, "H132": 0.58}, "gap_eV": {"r²SCAN+rVV10": 3.13, "HSE06-D3(BJ)": 4.04}, "dipole_e_Å": 0.84, "other_bonds_since_the_reactants": "Ta60–O131 formed"}, {"state": "intermediate 1", "is": "a minimum", "energy_eV": -1.23, "lengths_Å": {"H132–N123": 1.05, "Zr102–O131": 4.41, "O131–H132": 1.71, "Zr102–N123": 2.29}, "bonded_neighbours_Å": {"Zr102": "O100 1.87, N114 2.07, N123 2.29, C104 2.50, C103 2.52, C105 2.56, C107 2.59, C106 2.60", "N123": "H132 1.05, C122 1.48, C124 1.48, Zr102 2.29", "O131": "H133 0.96, Ta60 2.03", "H132": "N123 1.05"}, "bader_charges_e": {"Zr102": 2.36, "N123": -1.19, "O131": -1.22, "H132": 0.49}, "gap_eV": {"r²SCAN+rVV10": 3.47, "HSE06-D3(BJ)": 4.37}, "dipole_e_Å": 1.05, "other_bonds_since_the_reactants": "Ta60–O131 formed"}, {"state": "intermediate 2", "is": "a minimum", "energy_eV": -1.15, "lengths_Å": {"H132–N123": 1.05, "Zr102–O131": 4.3, "O131–H132": 1.68, "Zr102–N123": 2.28}, "other_bonds_since_the_reactants": "Ta60–O131 formed"}, {"state": "saddle 2", "is": "a saddle", "energy_eV": -0.65, "lengths_Å": {"H132–N123": 1.03, "Zr102–O131": 2.8, "O131–H132": 1.79, "Zr102–N123": 2.32}, "angles_deg": {"O131–H132–N123": 129, "Zr102–N123–H132": 96, "H132–O131–Zr102": 66, "N123–Zr102–O131": 59}, "imaginary_wavenumber_per_cm": 37, "bonded_neighbours_Å": {"Zr102": "O100 1.92, N114 2.08, N123 2.32, C104 2.51, C103 2.54, C105 2.55, C107 2.58, C106 2.59, C124 2.88", "N123": "H132 1.03, C122 1.47, C124 1.48, Zr102 2.32", "O131": "H133 0.96, Ta60 2.16", "H132": "N123 1.03"}, "bader_charges_e": {"Zr102": 2.38, "N123": -1.18, "O131": -1.27, "H132": 0.45}, "gap_eV": {"r²SCAN+rVV10": 3.32, "HSE06-D3(BJ)": 4.22}, "dipole_e_Å": 1.0, "other_bonds_since_the_reactants": "Ta60–O131 formed"}, {"state": "the path's end", "is": "a minimum", "energy_eV": -2.36, "lengths_Å": {"H132–N123": 1.02, "Zr102–O131": 2.08, "O131–H132": 2.97, "Zr102–N123": 4.28}, "bonded_neighbours_Å": {"Zr102": "O100 1.98, O131 2.08, O70 2.13, N114 2.30, C106 2.43, C105 2.49, C107 2.53, C104 2.58, C103 2.60", "N123": "H132 1.02, C122 1.46, C124 1.46", "O131": "H133 1.02, Zr102 2.08, Ta60 2.18", "H132": "N123 1.02"}, "bader_charges_e": {"Zr102": 2.47, "N123": -1.08, "O131": -1.32, "H132": 0.4}, "gap_eV": {"r²SCAN+rVV10": 3.68, "HSE06-D3(BJ)": 4.55}, "dipole_e_Å": 0.91, "other_bonds_since_the_reactants": "Ta60–O131, O70–Zr102 and H95–N114 formed, and O94–H95 and Zr102–C124 parted"}, {"state": "the surface after the step", "is": "a minimum", "lengths_Å": {"Zr102–O131": 2.15}, "stiff_vibrations_per_cm": [1344, 1497, 2617, 3810], "bonded_neighbours_Å": {"Zr102": "O100 1.97, O70 2.12, O131 2.15, N114 2.29, C106 2.44, C105 2.47, C107 2.55, C104 2.55, C103 2.60", "O131": "H133 0.96, Zr102 2.15, Ta60 2.19"}, "bader_charges_e": {"Zr102": 2.46, "O131": -1.27}, "gap_eV": {"r²SCAN+rVV10": 3.71, "HSE06-D3(BJ)": 4.62}, "band_edges_from_the_vacuum_eV": {"r²SCAN+rVV10": {"highest_filled": -5.93, "lowest_empty": -2.22}, "HSE06-D3(BJ)": {"highest_filled": -6.5, "lowest_empty": -1.88}}, "dipole_e_Å": 0.8, "other_bonds_since_the_reactants": "Ta60–O131, O70–Zr102 and H95–N114 formed, and O94–H95 parted"}, {"state": "the leaving gas", "is": "a molecule of C₂H₇N", "lengths_Å": {"H132–N123": 1.01}, "bonded_neighbours_Å": {"N123": "H132 1.01, C122 1.45, C124 1.45", "H132": "N123 1.01"}, "bader_charges_e": {"N123": -1.03, "H132": 0.34}, "homo_lumo_gap_eV": {"r²SCAN+rVV10": 5.14, "HSE06-D3(BJ)": 5.59}}]}, "structures": {"about": "Positions in Å of the reacting groups and the atoms that hold them, with the vacuum along +z. The slab is periodic in its plane, so two bonded atoms may be printed a cell apart. The minima and saddles are r²SCAN+rVV10's.", "the path's start": "Ta60 2.97 11.76 14.24; Zr102 2.56 8.76 18.45; C122 0.32 11.00 18.61; N123 1.14 10.17 17.73; C124 0.31 9.57 16.68; H125 -0.49 10.43 19.09; H126 -0.16 11.82 18.05; H127 0.93 11.46 19.39; H128 0.88 8.84 16.10; H129 -0.57 9.05 17.10; H130 -0.06 10.32 15.98; O131 1.89 12.21 16.18; H132 1.77 11.40 16.80; H133 1.00 12.49 15.91", "saddle 1": "Ta60 2.95 11.76 14.28; Zr102 2.55 8.76 18.39; C122 0.30 11.05 18.49; N123 1.14 10.24 17.61; C124 0.30 9.57 16.59; H125 -0.43 10.44 19.04; H126 -0.27 11.79 17.92; H127 0.91 11.59 19.21; H128 0.89 8.84 16.02; H129 -0.55 9.06 17.04; H130 -0.08 10.30 15.86; O131 1.91 12.14 16.16; H132 1.69 11.24 16.84; H133 1.06 12.54 15.94", "saddle 2": "Ta60 2.97 11.75 14.30; Zr102 2.21 9.53 18.10; C122 -0.79 11.32 18.30; N123 0.39 10.87 17.56; C124 0.06 10.18 16.29; H125 -1.38 10.45 18.61; H126 -1.43 11.95 17.68; H127 -0.48 11.86 19.19; H128 0.94 9.67 15.87; H129 -0.73 9.45 16.46; H130 -0.26 10.90 15.54; O131 2.52 11.74 16.41; H132 0.94 11.69 17.25; H133 3.17 12.32 16.83", "the path's end": "Ta60 3.05 11.85 14.32; Zr102 2.32 9.99 17.09; C122 0.90 14.46 18.89; N123 1.13 14.08 17.50; C124 -0.10 14.12 16.72; H125 0.31 13.69 19.39; H126 0.34 15.41 18.96; H127 1.84 14.57 19.42; H128 0.06 13.69 15.74; H129 -0.87 13.53 17.23; H130 -0.48 15.14 16.60; O131 2.21 11.92 16.33; H132 1.76 14.76 17.08; H133 1.82 12.72 16.83"}, "notes_on_the_results": {"doubts": ["The prepared surface is metastable. In r²SCAN+rVV10 the step before also gave a product 0.56 eV lower, in which a further proton or ligand had moved.", "By the path's end, H95–N114 formed, and O94–H95 parted too. The equation doesn't show that, and the energies include it.", "Another proposed path, which might be lower, came to nothing in DFT. It reacted in another way first.", "One of the potential's lowest adsorbed complexes reacted as DFT relaxed it, by this step or another, so there may be a way with no barrier, or a deeper well before the saddle.", "The barrier counts from intermediate 1, in which a bond has already changed, and which lies 0.18 eV below the whole adsorbed gas."]}, "run_times": ["search for the lowest product with the learned potential PET-MAD and D3(BJ), 2 runs (133 to 140 atoms): 1,187 to 1,191 s each on 16 vCPUs (AMD EPYC).", "first guesses at the step's saddles with the learned potential PET-MAD and D3(BJ), 2 runs (133 to 140 atoms): 742 to 781 s each on 16 vCPUs (AMD EPYC).", "relaxations with a learned potential, and not DFT, 3 runs (123 to 133 atoms): 55 to 59 s each on one shared H100.", "checks of the proposed structures with the learned potential PET-MAD and D3(BJ), 3 runs (133 to 140 atoms): 115 to 1,300 s each on 8 vCPUs (AMD EPYC, Intel Xeon).", "r²SCAN+rVV10 relaxation in our DFT code, with the learned potential PET-MAD choosing the steps, 19 runs (102 to 133 atoms): 77 to 615 s each on 16 vCPUs (AMD EPYC, Intel Xeon).", "r²SCAN+rVV10 single point in our DFT code, with a search for lower electronic states, 25 runs (102 to 133 atoms): 96 to 516 s each on 16 vCPUs (AMD EPYC, Intel Xeon, Intel Xeon 6975P-C).", "r²SCAN+rVV10 relaxation of a molecule in our DFT code, with the learned potential PET-MAD choosing the steps (38 atoms): 38 s on 16 vCPUs (AMD EPYC).", "r²SCAN+rVV10 single point of a molecule in our DFT code, with a search for lower electronic states (38 atoms): 39 s on 16 vCPUs (AMD EPYC).", "relaxations with the learned potential PET-MAD and D3(BJ), 2 runs (123 to 130 atoms): 134 to 145 s each on 16 vCPUs (Intel Xeon).", "search for the step's paths with the learned potential PET-MAD and D3(BJ) (133 atoms): 6,473 s on 16 vCPUs (Intel Xeon).", "searches for saddles and their ends with a learned potential, and not DFT, 3 runs (133 atoms): 42 to 910 s each on one shared H100.", "turning groups about their bonds, with no energies: 4 s on 4 vCPUs (AMD EPYC).", "r²SCAN+rVV10 relaxation of a molecule in our DFT code, with the learned potential PET-MAD choosing the steps, 3 runs (3 to 10 atoms): 12 to 48 s each on 8 vCPUs (AMD EPYC, Intel Xeon).", "r²SCAN+rVV10 single point of a molecule in our DFT code, with a search for lower electronic states, 3 runs (3 to 10 atoms): 15 to 22 s each on 8 vCPUs (AMD EPYC).", "r²SCAN+rVV10 search for saddles and their ends in our DFT code, with the learned potential PET-MAD choosing the steps (133 atoms): 2,728 s on 16 vCPUs (AMD EPYC).", "rev-vdW-DF2 single point in our DFT code, with a search for lower electronic states, 2 runs (123 to 130 atoms): 81 to 170 s each on 16 vCPUs (Intel Xeon).", "RPBE single point in our DFT code, with a search for lower electronic states, 2 runs (123 to 130 atoms): 77 to 132 s each on 16 vCPUs (Intel Xeon).", "HSE06-D3(BJ) single point in our DFT code, with a search for lower electronic states, 2 runs (123 to 130 atoms): 22 s each on one H100.", "ωB97M-V single point in our DFT code, with a search for lower electronic states, 2 runs (123 to 130 atoms): 45 to 46 s each on one H100.", "rev-vdW-DF2 single point of a molecule in our DFT code, with a search for lower electronic states, 2 runs (3 to 10 atoms): 11 to 21 s each on 8 vCPUs (AMD EPYC, Intel Xeon).", "RPBE single point of a molecule in our DFT code, with a search for lower electronic states, 2 runs (3 to 10 atoms): 6 to 11 s each on 8 vCPUs (AMD EPYC, Intel Xeon).", "HSE06-D3(BJ) single point of a molecule in our DFT code, with a search for lower electronic states, 2 runs (3 to 10 atoms): 12 to 24 s each on 8 vCPUs (AMD EPYC, Intel Xeon).", "ωB97M-V single point of a molecule in our DFT code, with a search for lower electronic states, 2 runs (3 to 10 atoms): 34 to 68 s each on 8 vCPUs (AMD EPYC, Intel Xeon).", "rev-vdW-DF2 single points on 6 structures in our DFT code, with a search for lower electronic states (133 atoms): 1,197 s on 16 vCPUs (Intel Xeon).", "RPBE single points on 6 structures in our DFT code, with a search for lower electronic states (133 atoms): 647 s on 16 vCPUs (Intel Xeon).", "HSE06-D3(BJ) single points on 6 structures in our DFT code, with a search for lower electronic states (133 atoms): 140 s on one H100.", "ωB97M-V single points on 6 structures in our DFT code, with a search for lower electronic states (133 atoms): 265 s on one H100.", "r²SCAN+rVV10 force constants by finite differences in our DFT code, 7 runs (123 to 133 atoms): 503 to 2,321 s each on 16 vCPUs (AMD EPYC, Intel Xeon).", "r²SCAN+rVV10 force constants by finite differences in our DFT code, 2 runs (3 to 10 atoms): 35 to 248 s each on 8 vCPUs (AMD EPYC, Intel Xeon)."]}